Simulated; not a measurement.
{"material": "amorphous SiO₂/largely crystalline HfO₂ with an oxide layer of 75% Na and 25% Ga", "family": "dipole layers between amorphous silica and largely crystalline hafnia", "design": {"dopant": "Ga", "codopant": "Na", "share": 75}, "added_cations_1e14_per_cm2": {"Ga": 1.81, "Na": 5.44}, "method": "Learned potentials made this structure. NEP89 quenched the two films, and PET-MAD relaxed them, and then, with every mass set to 25 u, melted the middle of the stack at 5000 K, held it at 3200 K for 4.5 ps, cooled it to 1400 K in 9 ps and then to 100 K, and relaxed it. r²SCAN at 500 eV (PAW, Γ point, dipole correction) then relaxed it for up to 12 steps, towards 0.12 eV/Å. Atoms tagged 0 stayed where the potentials put them, and those tagged 2 moved as one body. The undoped stacks' and crystalline oxides' values were calculated beforehand in the DFT code, with the same PAW files. A threshold shift is the vacuum step of a blank, which is the same stack with a layer of HfO₂, less this stack's.", "check_against_measurements": "This method missed its check: for six elements, differences between mean shifts were 0.32 V off, where 0.25 was allowed and predicting no change gives 0.44. That supports a large change's direction, and not its size. The other quantities are unchecked. No measured shift was compared for Ga. No measured shift was compared for Na.", "limits": "There is no silicon channel, gate metal or fixed charge, and the layer was put at the interface by hand. The potentials have no explicit long-range electrostatics. PET-MAD's energies favour large dipoles more than r²SCAN's do, so it probably exaggerates differences between layers. The slab's free faces can set its gap. The melt's height is fixed by an assumed volume for each oxide, which the added thickness mostly repeats.", "note": "This is one small glass. Its step scatters from glass to glass by 0.6 to 1.2 V, depending on the layer, so only the mean of many is a prediction. A state's shares are as the DFT code divides it among the atoms, and another division would give other shares.", "zero_of_the_shifts": "The blank only adds HfO₂ to HfO₂, which should shift nothing, yet its vacuum step lies 0.26 ± 0.05 V from that of the stack with no layer, for an unknown cause. So the zero of these shifts is unsure by about that much, and those from the blank were mostly more negative than the measured ones.", "threshold_shift_of_all_cells_V": {"mean": -1.174, "standard_error": 0.081, "cells": 125, "mean_from_the_stack_with_no_layer": -0.91}, "r2SCAN": {"vacuum_step_hafnia_less_silica_eV": 0.606, "slab_gap_eV": 3.282, "highest_filled_state_shares": {"O": 0.93, "Si": 0.01, "Hf": 0.01, "Ga": 0.01, "Na": 0.05}, "lowest_empty_state_shares": {"O": 0.65, "Si": 0.22, "Hf": 0.01, "Ga": 0.01, "Na": 0.1}, "threshold_shift_V": -2.447, "largest_force_left_eV_per_angstrom": 0.112, "dopants": {"Ga": {"effective_coordination_number": 4.12, "oxygen_bond_angstrom": 1.884, "share_of_its_oxygens_on_Si": 0.22, "share_of_its_oxygens_on_Hf": 0.67}, "Na": {"effective_coordination_number": 3.33, "oxygen_bond_angstrom": 2.355, "share_of_its_oxygens_on_Si": 0.47, "share_of_its_oxygens_on_Hf": 0.53}}, "Si_O_Si_bridges": 44, "oxygens_on_one_Si": 8, "O_O_bonds": 0}, "structure_from_the_learned_potentials": {"cell_angstrom": [10.5, 10.5, 29.0], "elements": "O Si O Si O O Si Si O Si O Si O O O O Si O O O O Si Si O O O Si O O O O O Si O O O O Si O O O O Si O O Si Si Si O O O Si O O Si O O O O O O Si Si O O O O O Si Si Si Si O Hf O O Hf O O O Hf Hf O O O Hf O Hf O Hf O O Hf O O O O Hf O O O O O Hf Hf O O Hf Hf O O Hf Hf O Hf O O Hf O O O O O O O O Hf O Hf O Hf O O O O O O Hf O O O Hf Hf Hf O O O Ga Na Na O Na Na Na Na O Ga O", "tags": "00111000011111000101011110011001010101110110101111110011011000000000001111222222211212111121222212111111212122222222212111122221112212121111211111111111111111", "positions_angstrom": [[10.264, 2.8, 5.749], [2.263, 7.018, 7.294], [2.099, 4.324, 13.365], [9.85, 8.271, 16.335], [3.704, 8.814, 10.661], [3.798, 2.827, 8.539], [10.419, 5.594, 7.789], [8.931, 3.667, 6.258], [3.517, 6.931, 6.291], [4.745, 9.116, 11.859], [4.354, 1.074, 10.355], [3.802, 2.591, 10.112], [7.236, 3.732, 11.713], [6.064, 9.694, 11.127], [2.628, 7.058, 8.874], [5.298, 7.05, 8.114], [6.586, 6.3, 8.707], [1.616, 3.046, 18.929], [7.691, 7.498, 8.772], [9.053, 6.733, 11.044], [1.378, 5.684, 7.11], [10.01, 1.624, 11.62], [4.589, 1.165, 13.486], [9.477, 2.496, 10.335], [0.263, 0.262, 11.227], [4.754, 1.205, 6.597], [3.985, 2.627, 6.934], [6.956, 1.479, 10.314], [0.532, 2.457, 12.546], [5.816, 10.239, 8.568], [1.142, 0.468, 6.38], [4.283, 10.128, 13.015], [9.658, 3.0, 8.819], [3.26, 1.991, 13.119], [2.437, 2.69, 6.386], [3.378, 6.487, 14.213], [10.167, 6.987, 8.566], [5.929, 4.619, 11.285], [4.902, 3.622, 10.636], [10.339, 6.906, 15.594], [7.506, 3.908, 5.472], [1.203, 8.292, 10.832], [5.805, 0.377, 10.03], [3.308, 9.922, 7.69], [8.588, 1.51, 12.427], [5.055, 7.336, 6.527], [0.354, 9.539, 10.168], [9.056, 7.494, 9.667], [6.329, 5.785, 10.245], [5.917, 1.73, 12.717], [9.342, 9.087, 9.908], [4.078, 6.433, 12.79], [1.452, 8.335, 6.786], [1.031, 9.946, 8.786], [2.636, 7.62, 10.396], [2.438, 2.944, 10.905], [5.306, 8.948, 6.304], [3.061, 6.477, 11.493], [5.101, 7.74, 12.642], [5.923, 6.235, 5.662], [10.247, 4.506, 8.972], [1.723, 9.815, 7.364], [6.281, 4.722, 6.233], [6.855, 5.044, 7.722], [4.933, 3.802, 6.305], [8.547, 2.899, 7.641], [9.44, 5.187, 6.568], [0.447, 2.175, 8.234], [0.943, 2.064, 6.665], [4.836, 10.209, 7.262], [2.107, 2.969, 12.535], [7.187, 2.086, 11.813], [3.41, 9.11, 16.299], [2.328, 1.323, 19.458], [0.614, 6.392, 23.465], [0.609, 8.834, 23.526], [9.364, 2.446, 23.104], [2.36, 6.441, 21.506], [4.11, 6.391, 23.463], [2.361, 1.193, 21.522], [2.36, 7.687, 23.095], [2.391, 5.065, 15.326], [0.546, 4.237, 15.795], [9.36, 9.166, 21.713], [8.235, 8.622, 16.083], [5.863, 2.446, 23.104], [4.121, 10.452, 19.896], [5.88, 1.189, 19.157], [9.607, 2.82, 18.14], [2.594, 6.293, 19.247], [5.858, 6.445, 21.505], [2.197, 5.51, 17.374], [0.613, 5.028, 21.988], [2.361, 3.911, 21.707], [7.612, 8.834, 23.528], [0.612, 3.59, 23.523], [8.899, 0.306, 17.683], [9.361, 7.689, 23.096], [7.455, 2.427, 19.514], [5.804, 9.981, 17.849], [2.174, 8.131, 19.108], [6.214, 2.242, 17.313], [2.178, 0.007, 18.04], [9.192, 6.578, 19.32], [4.111, 10.28, 22.004], [0.509, 0.418, 19.944], [9.364, 6.441, 21.509], [0.511, 4.275, 17.895], [7.612, 10.282, 22.006], [5.863, 3.916, 21.709], [7.613, 1.148, 23.481], [2.362, 2.443, 23.104], [0.611, 10.28, 22.005], [9.365, 3.912, 21.705], [7.615, 5.028, 21.986], [0.615, 1.146, 23.481], [4.109, 8.832, 23.524], [9.227, 1.254, 19.382], [4.113, 1.146, 23.48], [3.969, 3.99, 15.677], [4.166, 5.152, 19.914], [7.719, 5.152, 19.856], [9.226, 5.366, 17.751], [5.862, 9.17, 21.717], [7.615, 3.59, 23.519], [5.862, 1.197, 21.522], [5.861, 7.688, 23.095], [2.443, 1.482, 15.907], [7.717, 9.26, 17.977], [5.028, 1.126, 15.012], [4.111, 5.027, 21.988], [2.36, 9.166, 21.713], [7.39, 7.604, 19.136], [9.362, 1.192, 21.523], [7.608, 10.384, 19.848], [7.61, 6.393, 23.459], [4.086, 2.064, 18.549], [4.203, 2.227, 16.516], [0.599, 5.546, 19.655], [4.479, 7.275, 18.494], [4.111, 3.589, 23.52], [7.627, 3.714, 17.834], [3.712, 9.124, 18.283], [5.892, 6.111, 19.277], [8.211, 3.787, 15.895], [6.214, 5.108, 17.633], [9.735, 8.097, 18.013], [1.942, 10.237, 16.22], [9.393, 4.679, 11.852], [5.425, 9.392, 15.451], [8.731, 5.662, 13.748], [10.367, 7.204, 13.177], [7.428, 7.016, 12.562], [9.614, 1.694, 15.978], [6.263, 4.694, 15.112], [5.24, 5.26, 12.624], [9.359, 5.186, 15.359], [0.305, 9.51, 15.819]]}, "structure_after_r2SCAN": {"cell_angstrom": [10.5, 10.5, 29.0], "elements": "O Si O Si O O Si Si O Si O Si O O O O Si O O O O Si Si O O O Si O O O O O Si O O O O Si O O O O Si O O Si Si Si O O O Si O O Si O O O O O O Si Si O O O O O Si Si Si Si O Hf O O Hf O O O Hf Hf O O O Hf O Hf O Hf O O Hf O O O O Hf O O O O O Hf Hf O O Hf Hf O O Hf Hf O Hf O O Hf O O O O O O O O Hf O Hf O Hf O O O O O O Hf O O O Hf Hf Hf O O O Ga Na Na O Na Na Na Na O Ga O", "tags": "00111000011111000101011110011001010101110110101111110011011000000000001111222222211212111121222212111111212122222222212111122221112212121111211111111111111111", "positions_angstrom": [[10.264, 2.8, 5.749], [2.263, 7.018, 7.294], [2.049, 4.374, 13.216], [9.918, 8.155, 16.179], [3.708, 8.817, 10.627], [3.798, 2.827, 8.539], [10.419, 5.594, 7.789], [8.931, 3.667, 6.258], [3.517, 6.931, 6.291], [4.738, 9.119, 11.834], [4.341, 1.075, 10.326], [3.771, 2.587, 10.111], [7.225, 3.724, 11.666], [6.062, 9.705, 11.116], [2.628, 7.058, 8.874], [5.298, 7.05, 8.114], [6.586, 6.3, 8.707], [1.644, 2.888, 18.682], [7.691, 7.498, 8.772], [9.028, 6.708, 11.036], [1.378, 5.684, 7.11], [9.993, 1.608, 11.611], [4.562, 1.176, 13.426], [9.473, 2.49, 10.326], [0.256, 0.257, 11.21], [4.754, 1.205, 6.597], [3.985, 2.627, 6.934], [6.957, 1.488, 10.262], [0.507, 2.433, 12.544], [5.816, 10.239, 8.568], [1.142, 0.468, 6.38], [4.237, 10.142, 12.96], [9.658, 3.0, 8.819], [3.264, 2.03, 13.027], [2.437, 2.69, 6.386], [3.345, 6.494, 14.156], [10.167, 6.987, 8.566], [5.908, 4.613, 11.279], [4.839, 3.636, 10.664], [10.474, 6.787, 15.479], [7.506, 3.908, 5.472], [1.208, 8.28, 10.823], [5.797, 0.389, 10.026], [3.308, 9.922, 7.69], [8.561, 1.482, 12.394], [5.055, 7.336, 6.527], [0.357, 9.526, 10.169], [9.051, 7.484, 9.672], [6.303, 5.769, 10.224], [5.886, 1.711, 12.628], [9.348, 9.071, 9.908], [4.084, 6.434, 12.765], [1.452, 8.335, 6.786], [1.031, 9.946, 8.786], [2.645, 7.618, 10.391], [2.366, 2.904, 10.836], [5.306, 8.948, 6.304], [3.095, 6.465, 11.448], [5.1, 7.748, 12.615], [5.923, 6.235, 5.662], [10.247, 4.506, 8.972], [1.723, 9.815, 7.364], [6.281, 4.722, 6.233], [6.855, 5.044, 7.722], [4.933, 3.802, 6.305], [8.547, 2.899, 7.641], [9.44, 5.187, 6.568], [0.447, 2.175, 8.234], [0.943, 2.064, 6.665], [4.836, 10.209, 7.262], [2.071, 2.977, 12.473], [7.174, 2.084, 11.772], [3.428, 8.997, 16.064], [2.321, 1.168, 19.268], [0.606, 6.254, 23.261], [0.6, 8.696, 23.323], [9.355, 2.308, 22.9], [2.351, 6.304, 21.302], [4.101, 6.253, 23.259], [2.352, 1.056, 21.318], [2.351, 7.55, 22.891], [2.32, 5.068, 15.229], [0.537, 4.101, 15.658], [9.352, 9.028, 21.509], [8.299, 8.465, 15.879], [5.854, 2.308, 22.9], [4.124, 10.303, 19.682], [5.872, 1.048, 18.973], [9.58, 2.727, 18.006], [2.581, 6.199, 19.092], [5.849, 6.308, 21.302], [2.152, 5.438, 17.239], [0.605, 4.891, 21.784], [2.352, 3.774, 21.503], [7.603, 8.696, 23.324], [0.603, 3.453, 23.319], [8.894, 0.197, 17.463], [9.352, 7.552, 22.893], [7.444, 2.277, 19.35], [5.821, 9.845, 17.627], [2.192, 8.034, 18.916], [6.176, 2.147, 17.169], [2.201, -0.108, 17.816], [9.173, 6.451, 19.123], [4.102, 10.143, 21.8], [0.5, 0.278, 19.727], [9.355, 6.304, 21.306], [0.507, 4.142, 17.748], [7.604, 10.144, 21.803], [5.854, 3.779, 21.505], [7.604, 1.011, 23.277], [2.353, 2.306, 22.901], [0.602, 10.143, 21.801], [9.356, 3.774, 21.501], [7.606, 4.89, 21.782], [0.606, 1.009, 23.277], [4.101, 8.694, 23.321], [9.218, 1.115, 19.185], [4.104, 1.008, 23.276], [3.884, 3.96, 15.55], [4.162, 5.041, 19.712], [7.717, 5.011, 19.628], [9.219, 5.283, 17.506], [5.854, 9.032, 21.513], [7.606, 3.453, 23.315], [5.853, 1.06, 21.318], [5.852, 7.55, 22.891], [2.464, 1.391, 15.697], [7.728, 9.136, 17.769], [5.052, 1.135, 14.929], [4.102, 4.89, 21.784], [2.352, 9.029, 21.51], [7.395, 7.476, 18.926], [9.354, 1.055, 21.32], [7.619, 10.232, 19.632], [7.601, 6.256, 23.255], [4.081, 1.958, 18.421], [4.152, 2.209, 16.411], [0.575, 5.4, 19.476], [4.48, 7.154, 18.272], [4.102, 3.451, 23.317], [7.601, 3.588, 17.696], [3.726, 8.995, 18.053], [5.874, 6.002, 19.075], [8.183, 3.643, 15.754], [6.204, 5.003, 17.429], [9.764, 7.99, 17.849], [1.976, 10.148, 16.001], [9.401, 4.676, 11.894], [5.458, 9.405, 15.3], [8.696, 5.636, 13.746], [10.371, 7.159, 13.2], [7.439, 7.028, 12.637], [9.553, 1.648, 15.796], [6.206, 4.667, 15.103], [5.256, 5.269, 12.624], [9.34, 5.085, 15.328], [0.342, 9.396, 15.62]]}, "run_times": ["melt and quench of 2 cells with the learned potential PET-MAD, 64 runs (158 atoms): 2,685 to 6,241 s each on 4 vCPUs (AMD EPYC, Intel Xeon).", "r²SCAN relaxation, 125 runs (158 atoms): 138 to 780 s each on 16 vCPUs (AMD EPYC, Intel Xeon).", "HSE06 single point, 4 runs (158 atoms): 514 to 1,085 s each on 16 vCPUs (AMD EPYC, Intel Xeon)."]}